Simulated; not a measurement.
{"formula": "Rb2UNbO6", "space_group": "Fm-3m", "property": "band gap", "method": {"name": "HSE06, without phonons or spin–orbit coupling", "program": "dft", "known_error": "We have no test on such magnets, and in our tests on four magnetic dioxides of actinides HSE06 missed the measured gap by 0.3 eV on average."}, "notes": ["Whether the gap is direct is judged in the zone of the magnetic cell, which is twice as large as the crystal's primitive cell and folds its bands.", "Spin–orbit coupling, which is left out, splits a partly filled f shell, and may change this gap markedly.", "The remaining notes are on the crystal's structure and ground state.", "The ground state's moments on uranium are the spins alone, without the orbital moments that spin–orbit coupling brings. The real moments on uranium, and their order, may be quite different, or they may vanish.", "r²SCAN+U can choose the wrong magnetic order, or give one to a crystal that really has none."], "structure": {"cell": {"a": 8.375}, "sites": [["Rb", "8c", 0.25, 0.25, 0.25], ["U", "4a", 0, 0, 0], ["Nb", "4b", 0.5, 0.5, 0.5], ["O", "24e", 0.2599, 0, 0]], "relaxed_in": "r²SCAN+U (U = 1 eV on uranium)", "starting_structure": "a calculated one from the Alexandria database"}, "values": {"band_gap_eV": 3.56, "gap_type": "indirect, but nearly direct", "least_direct_gap_eV": 3.58, "band_gap_with_spin_orbit_eV": null, "sizes_of_the_largest_moments_within_atomic_spheres_μB": {"U": 0.9}}, "ground_state": {"method": "r²SCAN+U", "program": "dft", "energy_above_hull_meV_per_atom": 27, "band_gap_eV": 2.36, "band_gap_with_spin_orbit_eV": 2.1, "magnetic_order": "antiferromagnetic"}, "notes_on_the_results": {"notes": ["HSE06 with spin–orbit coupling isn't set up here for magnets. The change that the coupling makes in r²SCAN+U would leave a gap of 3.30 eV, but what it does to this partly filled shell there needn't hold in HSE06."]}, "run_times": {"this_property": ["HSE06 single point with band energies, 2 runs (20 atoms, 36 k-points, bands at 3 k-points, spin-polarised): 2.8 to 3.1 min each on 16 vCPUs (Intel Xeon).", "PBEsol+U single point, 2 runs (20 atoms, 16 k-points, spin-polarised): 12 to 14 s each on 4 vCPUs (Intel Xeon).", "PBEsol+U search for the lowest filling of the orbitals (20 atoms, 16 k-points, spin-polarised, light settings): 57 s on 4 vCPUs (Intel Xeon).", "Together these used 1.7 vCPU-hours."]}}